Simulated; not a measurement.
{"formula": "Y3Ir2Sn3", "space_group": "Cmcm", "property": "optical response and colour of a metal", "method": {"name": "r²SCAN", "program": "dft", "known_error": "In our tests on 21 metals, its reflectance near 633 nm missed the measured one by 4 percentage points in the median, but by 19 to 28 in copper, TiN and AuAl₂, and in an earlier test by 38 in VN."}, "notes": ["The spectrum is that of independent particles, without local fields or spin–orbit coupling. The free electrons' damping isn't calculated, but taken as 0.1 eV. The transitions between bands are smeared by 0.1 eV, and their lifetimes, which would smooth peaks and dips, are left out.", "A reflectance is a flat surface's at normal incidence, and the colour is that of its mirror reflection in daylight. They and ε are means over polarisations. The film is free-standing and has that mean ε, and the sunlight is AM1.5G. The sphere is far smaller than the wavelength, and a value for a range is a mean over photon energy. The dip is the lowest clear local minimum from 390 to 750 nm, and its place is only rough.", "The lowest plasmon is taken as the first energy at which ε₁ rises through zero with an ε₂ under 2, or under 5 if that zero is sharp. The strongest peak of energy loss can lie far higher. Over 8 eV ε₁ often grazes zero, so the plasmon can be many eV wide, and another zero could have counted. Its energy hasn't been tested against measurement."], "values": {"unscreened_plasma_energy_of_free_electrons_eV": 2.98, "least_unscreened_plasma_energy_over_polarisations_eV": 2.32, "polarisation_of_plasmon_and_onset": "along a", "lowest_plasmon_eV": 15.01, "interband_onset_eV": null, "reflectance_percent": {"450 nm": 46, "550 nm": 42, "633 nm": 43, "650 nm": 44}, "permittivity_at_633_nm": {"ε1": 2.7, "ε2": 13}, "dip_in_reflectance": {"wavelength_nm": 580, "reflectance_percent": 40}, "interband_ε2": {"0.5 eV": 50, "0.75 eV": 32, "1 eV": 23, "1.25 eV": 22, "1.5 eV": 17, "2 eV": 12, "3 eV": 12, "5 eV": 9.0}, "colour_CIELAB": {"L*": 71, "a*": -1, "b*": -4, "C*": 4}, "sunlight_absorbed_by_an_opaque_piece_percent": 50, "daylight_through_a_10_nm_film_percent": 32, "width_of_hyperbolic_range_eV": 0.0, "absorption_of_a_small_sphere_in_water_um2_per_um3": {"400 to 700 nm": 16, "700 to 1350 nm": 7.1}, "mean_interband_ε2_from_800_to_2500_nm": 27}, "structure": {"cell": {"a": 4.539, "b": 10.795, "c": 15.069}, "sites": [["Y", "4c", 0, 0.1528, 0.25], ["Y", "8f", 0, 0.4256, 0.1109], ["Ir", "8f", 0, 0.2978, 0.6091], ["Sn", "4c", 0, 0.8566, 0.25], ["Sn", "8f", 0, 0.1348, 0.0339]], "relaxed_in": "r²SCAN", "starting_structure": "a guess, made by putting other elements into a known structure and scaling its cell"}, "ground_state": {"method": "r²SCAN", "program": "dft", "energy_above_hull_meV_per_atom": 12, "magnetic_order": "none"}, "notes_on_the_results": {"notes": ["The free electrons' plasma energy is 2.98 eV (3.9 along a, 2.3 along b and 2.5 along c). The plasmon is given for light polarised along a, where the crystal conducts best. That polarisation's ε₁ first rises through zero at 1.01 eV, but with an ε₂ of 23 that is too damped to count as a plasmon. The lowest zero that is sharp, or has little loss, is the plasmon at 15.01 eV.", "Up to 8 eV, the mean ε₂ of the transitions between bands has a local peak of 16 at 2.5 eV. For light polarised along a, the ε₂ of the transitions between bands is already over 1 at 0.3 eV, the lowest energy that is looked at, so no onset is given. A clear window, in which it stays under 1 just above the plasmon, is looked for only where the plasmon lies under 5 eV.", "At 633 nm, depending on the polarisation, it reflects 42% along a, 41% along b and 46% along c, a contrast of 5 points.", "The absorption of a small sphere of it in water has no strong, clear peak between 0.5 and 5 eV, but rises to 49 μm² per μm³ by 5 eV. The sphere's plasmon needs ε₁ near −3.5 and a small ε₂.", "From 4.53 eV to 5.91 eV, ε₁ is negative for one polarisation and positive for another, and that is the widest of several such stretches. But to count as hyperbolic it has to be larger in size than ε₂ in both, and no such range is 0.05 eV wide. Within that stretch it comes nearest at 5.12 eV, where ε is 0.15 + 9.1i along a, 1.0 + 8.4i along b and −1.0 + 8.3i along c."]}, "run_times": {"this_property": ["r²SCAN single point with independent-particle optics (16 atoms, 160 k-points, 40-point k-mesh for the optics, 265 bands, k·p interpolation between the k-points): 3.8 min on 4 vCPUs (Intel Xeon)."]}}